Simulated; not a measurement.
{"material": "amorphous La₀.₇Ta₀.₃O₁.₅₄N₀.₁₇ on GaN", "family": "amorphous insulators on GaN and silicon carbide", "design": {"channel": "GaN", "host": "La", "guest": "Ta", "share": 0.3, "nitrogen": 0.1}, "what": "one periodic stack of amorphous La₀.₇Ta₀.₃O₁.₅₄N₀.₁₇ and GaN(0001), with two interfaces", "formula": "Ga120La26Ta11H18N127O65", "method": "Quenched from the melt with the learned potential PET-MAD, and partly relaxed in r²SCAN with the channel's inner planes held. The barriers use this stack's line-up, HSE06 edges for the channel, and dielectric-dependent PBE0 edges for the vibrating glass. The channel is two mirrored halves, whose backs are capped with hydrogen and face each other across a gap.", "check_against_measurements": {"summary": "Barriers for holes were compared with 18 photoemission values from three groups, mostly of simple oxides on GaN. A change of insulator within one group's values was 0.63 eV off, against 1.03 eV for predicting no change, but among the metal oxides alone it was hardly better than predicting no change. Barriers for electrons failed the same check (1.6 eV off, no better than no change), and oxynitrides, the interface's own dipole and the other properties are unchecked.", "properties": {"barrier for holes": {"bar": "missed, with an error in a change of 0.63 eV, where 0.5 was allowed and predicting no change gives 1.03", "least_change_taken_as_resolved": "0.65 eV"}}, "failed": {"barrier for electrons": "an error in a change of 1.63 eV, against a bar of 0.50 and 1.60 for predicting no change"}}, "known_limit": "Against 12 measured cases on GaN and SiC, ten of this method's conduction edges were within about 0.8 eV, as often high as low. MgO's was about 3 eV too low, and that of an oxide of Al and Ti 1.5 eV too high. So a change in the barrier for electrons between insulators was no better than predicting none.", "caveats": ["By our own rule, a cell is partly crystallised if its cations' strongest Bragg peak is over half a perfect crystal's. Glassy ones have 0.15 to 0.4 of it, and some lie between.", "The hybrid's gaps of these glasses can miss those of real films by about 2 eV either way. Silica's is 9.9 eV against a measured 8.9 (Afanas'ev and Stesmans, 2000), and MgO's barriers on GaN are 2.3 eV for holes and 0.1 for electrons, against a measured 1.2 and 2.8 (Supardan and colleagues, 2019)."], "against_photoemission": "This very pair wasn't compared. In the check's La₂O₃ on GaN, the barrier for holes is 0.97 eV below one group's measured value. Nitrogen moves the valence edge, and this design may miss by another amount.", "quench_ps": 13.8, "partly_crystallised": false, "strongest_bragg_peak_of_the_cations": 0.282, "barriers_ev": {"electrons": 1.843, "holes": 0.06}, "r2scan_gap_at_one_k_point_ev": 1.938, "largest_force_left_ev_angstrom": 0.097, "structure_from_learned_potential": {"lattice_angstrom": [[9.567, 5.524, 0.0], [-9.567, 5.524, 0.0], [0.0, 0.0, 47.049]], "sites_fractional": [["Ga", 0.9994, 0.4949, 0.5949], ["Ga", 0.1543, 0.8217, 0.5962], ["Ga", 0.9994, 0.999, 0.5925], ["Ga", 0.1673, 0.3284, 0.5978], ["Ga", 0.3294, 0.6677, 0.5984], ["Ga", 0.3327, 0.1606, 0.5987], ["Ga", 0.5018, 0.4952, 0.5966], ["Ga", 0.6656, 0.829, 0.5986], ["Ga", 0.4999, 0.9951, 0.5988], ["Ga", 0.6643, 0.3308, 0.5971], ["Ga", 0.8336, 0.6628, 0.5863], ["Ga", 0.8312, 0.1618, 0.5961], ["N", 0.1642, 0.6617, 0.5817], ["N", 0.3275, 0.9916, 0.5852], ["N", 0.1715, 0.1656, 0.5827], ["N", 0.3337, 0.499, 0.5852], ["N", 0.4998, 0.8292, 0.5838], ["N", 0.4968, 0.3268, 0.5831], ["N", 0.6648, 0.6625, 0.5821], ["N", 0.828, 0.9951, 0.5823], ["N", 0.666, 0.1653, 0.5838], ["N", 0.8314, 0.4939, 0.5819], ["N", 0.9976, 0.8323, 0.58], ["N", 0.0004, 0.3275, 0.583], ["Ga", 0.1673, 0.6664, 0.5408], ["Ga", 0.3331, 0.9994, 0.5423], ["Ga", 0.169, 0.168, 0.5411], ["Ga", 0.3329, 0.5003, 0.5422], ["Ga", 0.4997, 0.8329, 0.5421], ["Ga", 0.4992, 0.3321, 0.5415], ["Ga", 0.6639, 0.6667, 0.5401], ["Ga", 0.8314, 0.9991, 0.5409], ["Ga", 0.6663, 0.1659, 0.5417], ["Ga", 0.833, 0.4965, 0.5397], ["Ga", 0.0021, 0.8351, 0.5389], ["Ga", 0.0004, 0.3319, 0.5412], ["N", 0.0, 0.5, 0.5275], ["N", 0.1667, 0.8333, 0.5275], ["N", 0.0, 0.0, 0.5275], ["N", 0.1667, 0.3333, 0.5275], ["N", 0.3333, 0.6667, 0.5275], ["N", 0.3333, 0.1667, 0.5275], ["N", 0.5, 0.5, 0.5275], ["N", 0.6667, 0.8333, 0.5275], ["N", 0.5, 0.0, 0.5275], ["N", 0.6667, 0.3333, 0.5275], ["N", 0.8333, 0.6667, 0.5275], ["N", 0.8333, 0.1667, 0.5275], ["Ga", 0.0, 0.5, 0.4859], ["Ga", 0.1667, 0.8333, 0.4859], ["Ga", 0.0, 0.0, 0.4859], ["Ga", 0.1667, 0.3333, 0.4859], ["Ga", 0.3333, 0.6667, 0.4859], ["Ga", 0.3333, 0.1667, 0.4859], ["Ga", 0.5, 0.5, 0.4859], ["Ga", 0.6667, 0.8333, 0.4859], ["Ga", 0.5, 0.0, 0.4859], ["Ga", 0.6667, 0.3333, 0.4859], ["Ga", 0.8333, 0.6667, 0.4859], ["Ga", 0.8333, 0.1667, 0.4859], ["N", 0.1667, 0.6667, 0.4723], ["N", 0.3333, 1.0, 0.4723], ["N", 0.1667, 0.1667, 0.4723], ["N", 0.3333, 0.5, 0.4723], ["N", 0.5, 0.8333, 0.4723], ["N", 0.5, 0.3333, 0.4723], ["N", 0.6667, 0.6667, 0.4723], ["N", 0.8333, 1.0, 0.4723], ["N", 0.6667, 0.1667, 0.4723], ["N", 0.8333, 0.5, 0.4723], ["N", 0.0, 0.8333, 0.4723], ["N", 1.0, 0.3333, 0.4723], ["Ga", 0.1667, 0.6667, 0.4307], ["Ga", 0.3333, 1.0, 0.4307], ["Ga", 0.1667, 0.1667, 0.4307], ["Ga", 0.3333, 0.5, 0.4307], ["Ga", 0.5, 0.8333, 0.4307], ["Ga", 0.5, 0.3333, 0.4307], ["Ga", 0.6667, 0.6667, 0.4307], ["Ga", 0.8333, 1.0, 0.4307], ["Ga", 0.6667, 0.1667, 0.4307], ["Ga", 0.8333, 0.5, 0.4307], ["Ga", 0.0, 0.8333, 0.4307], ["Ga", 1.0, 0.3333, 0.4307], ["N", 0.0, 0.5, 0.4171], ["N", 0.1667, 0.8333, 0.4171], ["N", 0.0, 0.0, 0.4171], ["N", 0.1667, 0.3333, 0.4171], ["N", 0.3333, 0.6667, 0.4171], ["N", 0.3333, 0.1667, 0.4171], ["N", 0.5, 0.5, 0.4171], ["N", 0.6667, 0.8333, 0.4171], ["N", 0.5, 0.0, 0.4171], ["N", 0.6667, 0.3333, 0.4171], ["N", 0.8333, 0.6667, 0.4171], ["N", 0.8333, 0.1667, 0.4171], ["Ga", 0.0, 0.5, 0.3755], ["Ga", 0.1667, 0.8333, 0.3755], ["Ga", 0.0, 0.0, 0.3755], ["Ga", 0.1667, 0.3333, 0.3755], ["Ga", 0.3333, 0.6667, 0.3755], ["Ga", 0.3333, 0.1667, 0.3755], ["Ga", 0.5, 0.5, 0.3755], ["Ga", 0.6667, 0.8333, 0.3755], ["Ga", 0.5, 0.0, 0.3755], ["Ga", 0.6667, 0.3333, 0.3755], ["Ga", 0.8333, 0.6667, 0.3755], ["Ga", 0.8333, 0.1667, 0.3755], ["N", 0.1667, 0.6667, 0.3619], ["N", 0.3333, 1.0, 0.3619], ["N", 0.1667, 0.1667, 0.3619], ["N", 0.3333, 0.5, 0.3619], ["N", 0.5, 0.8333, 0.3619], ["N", 0.5, 0.3333, 0.3619], ["N", 0.6667, 0.6667, 0.3619], ["N", 0.8333, 1.0, 0.3619], ["N", 0.6667, 0.1667, 0.3619], ["N", 0.8333, 0.5, 0.3619], ["N", 0.0, 0.8333, 0.3619], ["N", 1.0, 0.3333, 0.3619], ["H", 0.3333, 1.0, 0.3403], ["H", 0.1667, 0.1667, 0.3403], ["H", 0.3333, 0.5, 0.3403], ["H", 0.5, 0.8333, 0.3403], ["H", 0.6667, 0.6667, 0.3403], ["H", 0.6667, 0.1667, 0.3403], ["H", 0.8333, 0.5, 0.3403], ["H", 0.0, 0.8333, 0.3403], ["H", 1.0, 0.3333, 0.3403], ["Ga", 1.0, 0.4994, 0.0082], ["Ga", 0.1687, 0.835, 0.9983], ["Ga", 0.0005, 0.9996, 0.008], ["Ga", 0.172, 0.3322, 0.9985], ["Ga", 0.3286, 0.6604, 0.9985], ["Ga", 0.3376, 0.1695, 0.0022], ["Ga", 0.5075, 0.5063, 0.0025], ["Ga", 0.6665, 0.8343, 0.0019], ["Ga", 0.5014, 0.0002, 0.9978], ["Ga", 0.6621, 0.3282, 0.9974], ["Ga", 0.8332, 0.662, 0.0009], ["Ga", 0.8374, 0.1732, 0.9951], ["N", 0.1663, 0.6689, 0.0138], ["N", 0.3344, 0.9985, 0.0133], ["N", 0.1669, 0.1666, 0.0148], ["N", 0.3343, 0.4988, 0.0137], ["N", 0.4963, 0.83, 0.0127], ["N", 0.5041, 0.337, 0.0146], ["N", 0.6748, 0.6731, 0.0154], ["N", 0.8349, 0.0058, 0.0126], ["N", 0.6699, 0.1647, 0.0122], ["N", 0.8304, 0.4949, 0.0139], ["N", 0.0005, 0.8312, 0.0135], ["N", 0.004, 0.3332, 0.0129], ["Ga", 0.1691, 0.669, 0.0559], ["Ga", 0.3343, 0.9996, 0.0548], ["Ga", 0.1688, 0.1689, 0.0564], ["Ga", 0.3334, 0.5001, 0.055], ["Ga", 0.4987, 0.8333, 0.0546], ["Ga", 0.5014, 0.3341, 0.0556], ["Ga", 0.6675, 0.6675, 0.0562], ["Ga", 0.8316, 0.0014, 0.0556], ["Ga", 0.667, 0.1663, 0.0539], ["Ga", 0.8304, 0.4983, 0.056], ["Ga", 0.0005, 0.8313, 0.056], ["Ga", 0.0001, 0.3305, 0.0554], ["N", 0.0, 0.5, 0.0688], ["N", 0.1667, 0.8333, 0.0688], ["N", 0.0, 0.0, 0.0688], ["N", 0.1667, 0.3333, 0.0688], ["N", 0.3333, 0.6667, 0.0688], ["N", 0.3333, 0.1667, 0.0688], ["N", 0.5, 0.5, 0.0688], ["N", 0.6667, 0.8333, 0.0688], ["N", 0.5, 0.0, 0.0688], ["N", 0.6667, 0.3333, 0.0688], ["N", 0.8333, 0.6667, 0.0688], ["N", 0.8333, 0.1667, 0.0688], ["Ga", 0.0, 0.5, 0.1104], ["Ga", 0.1667, 0.8333, 0.1104], ["Ga", 0.0, 0.0, 0.1104], ["Ga", 0.1667, 0.3333, 0.1104], ["Ga", 0.3333, 0.6667, 0.1104], ["Ga", 0.3333, 0.1667, 0.1104], ["Ga", 0.5, 0.5, 0.1104], ["Ga", 0.6667, 0.8333, 0.1104], ["Ga", 0.5, 0.0, 0.1104], ["Ga", 0.6667, 0.3333, 0.1104], ["Ga", 0.8333, 0.6667, 0.1104], ["Ga", 0.8333, 0.1667, 0.1104], ["N", 0.1667, 0.6667, 0.124], ["N", 0.3333, 1.0, 0.124], ["N", 0.1667, 0.1667, 0.124], ["N", 0.3333, 0.5, 0.124], ["N", 0.5, 0.8333, 0.124], ["N", 0.5, 0.3333, 0.124], ["N", 0.6667, 0.6667, 0.124], ["N", 0.8333, 1.0, 0.124], ["N", 0.6667, 0.1667, 0.124], ["N", 0.8333, 0.5, 0.124], ["N", 0.0, 0.8333, 0.124], ["N", 1.0, 0.3333, 0.124], ["Ga", 0.1667, 0.6667, 0.1656], ["Ga", 0.3333, 1.0, 0.1656], ["Ga", 0.1667, 0.1667, 0.1656], ["Ga", 0.3333, 0.5, 0.1656], ["Ga", 0.5, 0.8333, 0.1656], ["Ga", 0.5, 0.3333, 0.1656], ["Ga", 0.6667, 0.6667, 0.1656], ["Ga", 0.8333, 1.0, 0.1656], ["Ga", 0.6667, 0.1667, 0.1656], ["Ga", 0.8333, 0.5, 0.1656], ["Ga", 0.0, 0.8333, 0.1656], ["Ga", 1.0, 0.3333, 0.1656], ["N", 0.0, 0.5, 0.1792], ["N", 0.1667, 0.8333, 0.1792], ["N", 0.0, 0.0, 0.1792], ["N", 0.1667, 0.3333, 0.1792], ["N", 0.3333, 0.6667, 0.1792], ["N", 0.3333, 0.1667, 0.1792], ["N", 0.5, 0.5, 0.1792], ["N", 0.6667, 0.8333, 0.1792], ["N", 0.5, 0.0, 0.1792], ["N", 0.6667, 0.3333, 0.1792], ["N", 0.8333, 0.6667, 0.1792], ["N", 0.8333, 0.1667, 0.1792], ["Ga", 0.0, 0.5, 0.2208], ["Ga", 0.1667, 0.8333, 0.2208], ["Ga", 0.0, 0.0, 0.2208], ["Ga", 0.1667, 0.3333, 0.2208], ["Ga", 0.3333, 0.6667, 0.2208], ["Ga", 0.3333, 0.1667, 0.2208], ["Ga", 0.5, 0.5, 0.2208], ["Ga", 0.6667, 0.8333, 0.2208], ["Ga", 0.5, 0.0, 0.2208], ["Ga", 0.6667, 0.3333, 0.2208], ["Ga", 0.8333, 0.6667, 0.2208], ["Ga", 0.8333, 0.1667, 0.2208], ["N", 0.1667, 0.6667, 0.2344], ["N", 0.3333, 1.0, 0.2344], ["N", 0.1667, 0.1667, 0.2344], ["N", 0.3333, 0.5, 0.2344], ["N", 0.5, 0.8333, 0.2344], ["N", 0.5, 0.3333, 0.2344], ["N", 0.6667, 0.6667, 0.2344], ["N", 0.8333, 1.0, 0.2344], ["N", 0.6667, 0.1667, 0.2344], ["N", 0.8333, 0.5, 0.2344], ["N", 0.0, 0.8333, 0.2344], ["N", 1.0, 0.3333, 0.2344], ["H", 0.3333, 1.0, 0.2561], ["H", 0.1667, 0.1667, 0.2561], ["H", 0.3333, 0.5, 0.2561], ["H", 0.5, 0.8333, 0.2561], ["H", 0.6667, 0.6667, 0.2561], ["H", 0.6667, 0.1667, 0.2561], ["H", 0.8333, 0.5, 0.2561], ["H", 0.0, 0.8333, 0.2561], ["H", 1.0, 0.3333, 0.2561], ["O", 0.2022, 0.1531, 0.9078], ["Ta", 0.4095, 0.7319, 0.7403], ["Ta", 0.711, 0.7059, 0.9426], ["La", 0.3086, 0.0228, 0.9327], ["La", 0.2007, 0.3317, 0.7177], ["La", 0.3212, 0.176, 0.8666], ["O", 0.8235, 0.6377, 0.9617], ["La", 0.1559, 0.7005, 0.79], ["O", 0.5437, 0.5494, 0.9647], ["O", 0.8575, 0.5804, 0.6841], ["O", 0.3563, 0.6655, 0.7808], ["La", 0.4274, 0.9794, 0.6773], ["Ta", 0.3332, 0.5312, 0.8663], ["O", 0.9933, 0.2821, 0.889], ["O", 0.645, 0.3095, 0.9596], ["O", 0.2551, 0.757, 0.7412], ["O", 0.6784, 0.7155, 0.6941], ["N", 0.4072, 0.0201, 0.8484], ["O", 0.5161, 0.001, 0.6368], ["O", 0.3322, 0.1812, 0.9643], ["La", 0.6015, 0.5211, 0.7244], ["O", 0.9182, 0.212, 0.8042], ["O", 0.842, 0.6917, 0.7493], ["O", 0.894, 0.9711, 0.7511], ["O", 0.988, 0.4809, 0.6339], ["N", 0.7947, 0.2108, 0.7535], ["O", 0.5953, 0.8579, 0.7514], ["O", 0.8995, 0.6157, 0.8744], ["O", 0.5665, 0.5261, 0.7771], ["O", 0.3641, 0.1724, 0.6399], ["La", 0.7492, 0.9996, 0.7855], ["N", 0.5753, 0.2804, 0.6923], ["O", 0.9958, 0.2291, 0.6888], ["La", 0.9697, 0.817, 0.8468], ["O", 0.9005, 0.4516, 0.9195], ["O", 0.5253, 0.4914, 0.6358], ["La", 0.3367, 0.1245, 0.7781], ["O", 0.6811, 0.1156, 0.6989], ["N", 0.4319, 0.4491, 0.8525], ["O", 0.4168, 0.9295, 0.9024], ["O", 0.4951, 0.2786, 0.9008], ["O", 0.2926, 0.4754, 0.9043], ["O", 0.9786, 0.5239, 0.7581], ["La", 0.8341, 0.3494, 0.6696], ["Ta", 0.2852, 0.8265, 0.8715], ["Ta", 0.9933, 0.1377, 0.6541], ["O", 0.4205, 0.7328, 0.8642], ["O", 0.1639, 0.7344, 0.8395], ["Ta", 0.5019, 0.3291, 0.6595], ["O", 0.7053, 0.2846, 0.8627], ["O", 0.0817, 0.5289, 0.6876], ["O", 0.1533, 0.2869, 0.6371], ["O", 0.9365, 0.7127, 0.8022], ["O", 0.6744, 0.8366, 0.962], ["O", 0.7327, 0.7038, 0.8489], ["La", 0.7505, 0.4978, 0.7892], ["O", 0.4739, 0.0742, 0.7439], ["O", 0.3194, 0.2845, 0.7524], ["La", 0.7039, 0.2191, 0.9249], ["O", 0.1513, 0.8315, 0.9596], ["Ta", 0.9521, 0.3505, 0.7747], ["La", 0.9962, 0.6928, 0.922], ["O", 0.8505, 0.1568, 0.6365], ["La", 0.6518, 0.5014, 0.8752], ["La", 0.0384, 0.1827, 0.8384], ["Ta", 0.6393, 0.2081, 0.7294], ["La", 0.6795, 0.8605, 0.8683], ["La", 0.973, 0.4604, 0.8618], ["O", 0.9341, 0.9967, 0.8686], ["O", 0.4906, 0.9886, 0.9588], ["La", 0.4745, 0.6451, 0.6651], ["O", 0.124, 0.3725, 0.7629], ["N", 0.302, 0.6784, 0.6385], ["La", 0.3511, 0.4533, 0.7913], ["O", 0.7088, 0.9849, 0.9087], ["O", 0.1869, 0.8074, 0.6809], ["O", 0.0634, 0.7523, 0.6308], ["O", 0.1791, 0.4505, 0.8414], ["O", 0.9979, 0.9917, 0.6311], ["N", 0.1368, 0.9086, 0.7677], ["O", 0.6668, 0.0177, 0.8323], ["La", 0.3936, 0.3711, 0.934], ["O", 0.1681, 0.8946, 0.8861], ["O", 0.2915, 0.6391, 0.9603], ["Ta", 0.1344, 0.6508, 0.6549], ["La", 0.0993, 0.442, 0.9321], ["O", 0.8869, 0.8364, 0.9243], ["La", 0.7571, 0.9517, 0.7103], ["Ta", 0.9494, 0.8557, 0.773], ["O", 0.18, 0.6552, 0.8951], ["La", 0.8594, 0.7666, 0.6572], ["O", 0.9381, 0.976, 0.6814], ["O", 0.676, 0.3806, 0.7462], ["O", 0.412, 0.4055, 0.6855], ["Ta", 0.5938, 0.1385, 0.8373], ["O", 0.3862, 0.5577, 0.7288], ["O", 0.1764, 0.3232, 0.9599], ["La", 0.0289, 0.6801, 0.7191], ["O", 0.6715, 0.7941, 0.6365], ["O", 0.8689, 0.2025, 0.9566], ["N", 0.6032, 0.6358, 0.9095], ["O", 0.5797, 0.2298, 0.8052], ["La", 0.9582, 0.0823, 0.917], ["O", 0.2397, 0.1961, 0.819], ["O", 0.9195, 0.9466, 0.8071], ["La", 0.4737, 0.8015, 0.9317], ["O", 0.943, 0.4548, 0.8093], ["O", 0.6655, 0.3503, 0.6365], ["O", 0.4716, 0.81, 0.701]]}, "structure_after_r2scan": {"lattice_angstrom": [[9.567, 5.524, 0.0], [-9.567, 5.524, 0.0], [0.0, 0.0, 47.049]], "sites_fractional": [["Ga", 0.0006, 0.4971, 0.5955], ["Ga", 0.1538, 0.823, 0.5964], ["Ga", 1.0, 0.0019, 0.5924], ["Ga", 0.1683, 0.3315, 0.5975], ["Ga", 0.3285, 0.6706, 0.599], ["Ga", 0.3331, 0.1635, 0.5992], ["Ga", 0.5034, 0.4994, 0.5966], ["Ga", 0.668, 0.832, 0.5981], ["Ga", 0.5001, 0.9974, 0.5992], ["Ga", 0.6637, 0.3331, 0.5973], ["Ga", 0.8373, 0.6654, 0.588], ["Ga", 0.8315, 0.1639, 0.5957], ["N", 0.164, 0.6637, 0.5815], ["N", 0.3276, 0.994, 0.5853], ["N", 0.1727, 0.1685, 0.5826], ["N", 0.3345, 0.5022, 0.5849], ["N", 0.5004, 0.8316, 0.5839], ["N", 0.4966, 0.3292, 0.5831], ["N", 0.668, 0.665, 0.582], ["N", 0.8292, 0.9981, 0.5818], ["N", 0.6659, 0.1676, 0.5837], ["N", 0.8324, 0.4956, 0.5821], ["N", 0.9987, 0.8356, 0.5798], ["N", 0.0012, 0.3299, 0.5827], ["Ga", 0.1672, 0.6665, 0.541], ["Ga", 0.333, 0.9996, 0.5427], ["Ga", 0.1693, 0.1684, 0.5413], ["Ga", 0.333, 0.5009, 0.5425], ["Ga", 0.4996, 0.8332, 0.5424], ["Ga", 0.499, 0.3323, 0.5417], ["Ga", 0.6649, 0.667, 0.5405], ["Ga", 0.8315, 0.9994, 0.5409], ["Ga", 0.6661, 0.1663, 0.542], ["Ga", 0.8331, 0.4971, 0.5403], ["Ga", 0.0018, 0.835, 0.5392], ["Ga", 0.0006, 0.3325, 0.5414], ["N", 0.0, 0.5, 0.5275], ["N", 0.1667, 0.8333, 0.5275], ["N", 0.0, 0.0, 0.5275], ["N", 0.1667, 0.3333, 0.5275], ["N", 0.3333, 0.6667, 0.5275], ["N", 0.3333, 0.1667, 0.5275], ["N", 0.5, 0.5, 0.5275], ["N", 0.6667, 0.8333, 0.5275], ["N", 0.5, 0.0, 0.5275], ["N", 0.6667, 0.3333, 0.5275], ["N", 0.8333, 0.6667, 0.5275], ["N", 0.8333, 0.1667, 0.5275], ["Ga", 0.0, 0.5, 0.4859], ["Ga", 0.1667, 0.8333, 0.4859], ["Ga", 0.0, 0.0, 0.4859], ["Ga", 0.1667, 0.3333, 0.4859], ["Ga", 0.3333, 0.6667, 0.4859], ["Ga", 0.3333, 0.1667, 0.4859], ["Ga", 0.5, 0.5, 0.4859], ["Ga", 0.6667, 0.8333, 0.4859], ["Ga", 0.5, 0.0, 0.4859], ["Ga", 0.6667, 0.3333, 0.4859], ["Ga", 0.8333, 0.6667, 0.4859], ["Ga", 0.8333, 0.1667, 0.4859], ["N", 0.1667, 0.6667, 0.4723], ["N", 0.3333, 1.0, 0.4723], ["N", 0.1667, 0.1667, 0.4723], ["N", 0.3333, 0.5, 0.4723], ["N", 0.5, 0.8333, 0.4723], ["N", 0.5, 0.3333, 0.4723], ["N", 0.6667, 0.6667, 0.4723], ["N", 0.8333, 1.0, 0.4723], ["N", 0.6667, 0.1667, 0.4723], ["N", 0.8333, 0.5, 0.4723], ["N", 0.0, 0.8333, 0.4723], ["N", 1.0, 0.3333, 0.4723], ["Ga", 0.1667, 0.6667, 0.4307], ["Ga", 0.3333, 1.0, 0.4307], ["Ga", 0.1667, 0.1667, 0.4307], ["Ga", 0.3333, 0.5, 0.4307], ["Ga", 0.5, 0.8333, 0.4307], ["Ga", 0.5, 0.3333, 0.4307], ["Ga", 0.6667, 0.6667, 0.4307], ["Ga", 0.8333, 1.0, 0.4307], ["Ga", 0.6667, 0.1667, 0.4307], ["Ga", 0.8333, 0.5, 0.4307], ["Ga", 0.0, 0.8333, 0.4307], ["Ga", 1.0, 0.3333, 0.4307], ["N", 0.0, 0.5, 0.4171], ["N", 0.1667, 0.8333, 0.4171], ["N", 0.0, 0.0, 0.4171], ["N", 0.1667, 0.3333, 0.4171], ["N", 0.3333, 0.6667, 0.4171], ["N", 0.3333, 0.1667, 0.4171], ["N", 0.5, 0.5, 0.4171], ["N", 0.6667, 0.8333, 0.4171], ["N", 0.5, 0.0, 0.4171], ["N", 0.6667, 0.3333, 0.4171], ["N", 0.8333, 0.6667, 0.4171], ["N", 0.8333, 0.1667, 0.4171], ["Ga", 0.0, 0.5, 0.3755], ["Ga", 0.1667, 0.8333, 0.3755], ["Ga", 0.0, 0.0, 0.3755], ["Ga", 0.1667, 0.3333, 0.3755], ["Ga", 0.3333, 0.6667, 0.3755], ["Ga", 0.3333, 0.1667, 0.3755], ["Ga", 0.5, 0.5, 0.3755], ["Ga", 0.6667, 0.8333, 0.3755], ["Ga", 0.5, 0.0, 0.3755], ["Ga", 0.6667, 0.3333, 0.3755], ["Ga", 0.8333, 0.6667, 0.3755], ["Ga", 0.8333, 0.1667, 0.3755], ["N", 0.1667, 0.6667, 0.3619], ["N", 0.3333, 1.0, 0.3619], ["N", 0.1667, 0.1667, 0.3619], ["N", 0.3333, 0.5, 0.3619], ["N", 0.5, 0.8333, 0.3619], ["N", 0.5, 0.3333, 0.3619], ["N", 0.6667, 0.6667, 0.3619], ["N", 0.8333, 1.0, 0.3619], ["N", 0.6667, 0.1667, 0.3619], ["N", 0.8333, 0.5, 0.3619], ["N", 0.0, 0.8333, 0.3619], ["N", 1.0, 0.3333, 0.3619], ["H", 0.3333, 1.0, 0.3403], ["H", 0.1667, 0.1667, 0.3403], ["H", 0.3333, 0.5, 0.3403], ["H", 0.5, 0.8333, 0.3403], ["H", 0.6667, 0.6667, 0.3403], ["H", 0.6667, 0.1667, 0.3403], ["H", 0.8333, 0.5, 0.3403], ["H", 0.0, 0.8333, 0.3403], ["H", 1.0, 0.3333, 0.3403], ["Ga", 1.0, 0.5014, 0.0078], ["Ga", 0.1689, 0.8374, 0.9977], ["Ga", 0.0005, 0.0012, 0.0068], ["Ga", 0.1705, 0.3339, 0.9978], ["Ga", 0.3292, 0.6629, 0.9982], ["Ga", 0.3375, 0.1727, 0.0016], ["Ga", 0.5074, 0.5081, 0.0019], ["Ga", 0.665, 0.8372, 0.0017], ["Ga", 0.5004, 0.0022, 0.9973], ["Ga", 0.6614, 0.3297, 0.9972], ["Ga", 0.8331, 0.6635, 0.0001], ["Ga", 0.8364, 0.1764, 0.9945], ["N", 0.1664, 0.6711, 0.0138], ["N", 0.334, 0.0016, 0.0132], ["N", 0.1662, 0.1685, 0.0146], ["N", 0.3339, 0.5002, 0.0135], ["N", 0.4954, 0.8324, 0.013], ["N", 0.5041, 0.3393, 0.0146], ["N", 0.6751, 0.6758, 0.0152], ["N", 0.8352, 0.0082, 0.0124], ["N", 0.6692, 0.1663, 0.0122], ["N", 0.8302, 0.4969, 0.0138], ["N", 0.0002, 0.8327, 0.0133], ["N", 0.0032, 0.3348, 0.013], ["Ga", 0.1691, 0.6694, 0.0555], ["Ga", 0.3343, 0.0001, 0.0544], ["Ga", 0.1685, 0.1689, 0.0559], ["Ga", 0.3332, 0.5002, 0.0546], ["Ga", 0.4983, 0.8336, 0.0544], ["Ga", 0.5014, 0.3344, 0.0553], ["Ga", 0.6676, 0.6678, 0.0557], ["Ga", 0.8318, 0.0018, 0.0551], ["Ga", 0.6668, 0.1663, 0.0535], ["Ga", 0.8302, 0.4986, 0.0556], ["Ga", 0.0004, 0.8316, 0.0554], ["Ga", 0.0001, 0.3307, 0.055], ["N", 0.0, 0.5, 0.0688], ["N", 0.1667, 0.8333, 0.0688], ["N", 0.0, 0.0, 0.0688], ["N", 0.1667, 0.3333, 0.0688], ["N", 0.3333, 0.6667, 0.0688], ["N", 0.3333, 0.1667, 0.0688], ["N", 0.5, 0.5, 0.0688], ["N", 0.6667, 0.8333, 0.0688], ["N", 0.5, 0.0, 0.0688], ["N", 0.6667, 0.3333, 0.0688], ["N", 0.8333, 0.6667, 0.0688], ["N", 0.8333, 0.1667, 0.0688], ["Ga", 0.0, 0.5, 0.1104], ["Ga", 0.1667, 0.8333, 0.1104], ["Ga", 0.0, 0.0, 0.1104], ["Ga", 0.1667, 0.3333, 0.1104], ["Ga", 0.3333, 0.6667, 0.1104], ["Ga", 0.3333, 0.1667, 0.1104], ["Ga", 0.5, 0.5, 0.1104], ["Ga", 0.6667, 0.8333, 0.1104], ["Ga", 0.5, 0.0, 0.1104], ["Ga", 0.6667, 0.3333, 0.1104], ["Ga", 0.8333, 0.6667, 0.1104], ["Ga", 0.8333, 0.1667, 0.1104], ["N", 0.1667, 0.6667, 0.124], ["N", 0.3333, 1.0, 0.124], ["N", 0.1667, 0.1667, 0.124], ["N", 0.3333, 0.5, 0.124], ["N", 0.5, 0.8333, 0.124], ["N", 0.5, 0.3333, 0.124], ["N", 0.6667, 0.6667, 0.124], ["N", 0.8333, 1.0, 0.124], ["N", 0.6667, 0.1667, 0.124], ["N", 0.8333, 0.5, 0.124], ["N", 0.0, 0.8333, 0.124], ["N", 1.0, 0.3333, 0.124], ["Ga", 0.1667, 0.6667, 0.1656], ["Ga", 0.3333, 1.0, 0.1656], ["Ga", 0.1667, 0.1667, 0.1656], ["Ga", 0.3333, 0.5, 0.1656], ["Ga", 0.5, 0.8333, 0.1656], ["Ga", 0.5, 0.3333, 0.1656], ["Ga", 0.6667, 0.6667, 0.1656], ["Ga", 0.8333, 1.0, 0.1656], ["Ga", 0.6667, 0.1667, 0.1656], ["Ga", 0.8333, 0.5, 0.1656], ["Ga", 0.0, 0.8333, 0.1656], ["Ga", 1.0, 0.3333, 0.1656], ["N", 0.0, 0.5, 0.1792], ["N", 0.1667, 0.8333, 0.1792], ["N", 0.0, 0.0, 0.1792], ["N", 0.1667, 0.3333, 0.1792], ["N", 0.3333, 0.6667, 0.1792], ["N", 0.3333, 0.1667, 0.1792], ["N", 0.5, 0.5, 0.1792], ["N", 0.6667, 0.8333, 0.1792], ["N", 0.5, 0.0, 0.1792], ["N", 0.6667, 0.3333, 0.1792], ["N", 0.8333, 0.6667, 0.1792], ["N", 0.8333, 0.1667, 0.1792], ["Ga", 0.0, 0.5, 0.2208], ["Ga", 0.1667, 0.8333, 0.2208], ["Ga", 0.0, 0.0, 0.2208], ["Ga", 0.1667, 0.3333, 0.2208], ["Ga", 0.3333, 0.6667, 0.2208], ["Ga", 0.3333, 0.1667, 0.2208], ["Ga", 0.5, 0.5, 0.2208], ["Ga", 0.6667, 0.8333, 0.2208], ["Ga", 0.5, 0.0, 0.2208], ["Ga", 0.6667, 0.3333, 0.2208], ["Ga", 0.8333, 0.6667, 0.2208], ["Ga", 0.8333, 0.1667, 0.2208], ["N", 0.1667, 0.6667, 0.2344], ["N", 0.3333, 1.0, 0.2344], ["N", 0.1667, 0.1667, 0.2344], ["N", 0.3333, 0.5, 0.2344], ["N", 0.5, 0.8333, 0.2344], ["N", 0.5, 0.3333, 0.2344], ["N", 0.6667, 0.6667, 0.2344], ["N", 0.8333, 1.0, 0.2344], ["N", 0.6667, 0.1667, 0.2344], ["N", 0.8333, 0.5, 0.2344], ["N", 0.0, 0.8333, 0.2344], ["N", 1.0, 0.3333, 0.2344], ["H", 0.3333, 1.0, 0.2561], ["H", 0.1667, 0.1667, 0.2561], ["H", 0.3333, 0.5, 0.2561], ["H", 0.5, 0.8333, 0.2561], ["H", 0.6667, 0.6667, 0.2561], ["H", 0.6667, 0.1667, 0.2561], ["H", 0.8333, 0.5, 0.2561], ["H", 0.0, 0.8333, 0.2561], ["H", 1.0, 0.3333, 0.2561], ["O", 0.2026, 0.1713, 0.9069], ["Ta", 0.4166, 0.7589, 0.7394], ["Ta", 0.7119, 0.7169, 0.9437], ["La", 0.3105, 0.0339, 0.9324], ["La", 0.1922, 0.3674, 0.7159], ["La", 0.3234, 0.1864, 0.8663], ["O", 0.8236, 0.6407, 0.9611], ["La", 0.1663, 0.7324, 0.7889], ["O", 0.544, 0.555, 0.9646], ["O", 0.8856, 0.5906, 0.6804], ["O", 0.3685, 0.6992, 0.7799], ["La", 0.4234, 0.9945, 0.6777], ["Ta", 0.3265, 0.547, 0.8663], ["O", 0.9975, 0.302, 0.8882], ["O", 0.6425, 0.313, 0.9597], ["O", 0.2598, 0.7797, 0.7388], ["O", 0.6862, 0.7287, 0.6936], ["N", 0.4218, 0.0314, 0.8484], ["O", 0.5149, 0.0097, 0.6371], ["O", 0.3298, 0.1914, 0.9641], ["La", 0.5893, 0.5331, 0.7256], ["O", 0.9685, 0.2298, 0.7963], ["O", 0.8401, 0.7053, 0.7482], ["O", 0.8945, 0.9831, 0.7497], ["O", 0.9922, 0.4806, 0.6343], ["N", 0.7956, 0.2335, 0.7537], ["O", 0.6017, 0.8901, 0.7499], ["O", 0.897, 0.6376, 0.8745], ["O", 0.5579, 0.5359, 0.7769], ["O", 0.3609, 0.1794, 0.6401], ["La", 0.7618, 0.0226, 0.7844], ["N", 0.5717, 0.2921, 0.6918], ["O", 0.9809, 0.238, 0.6873], ["La", 0.9698, 0.8361, 0.8459], ["O", 0.9012, 0.4664, 0.918], ["O", 0.5291, 0.504, 0.6354], ["La", 0.3303, 0.1508, 0.7774], ["O", 0.6798, 0.1325, 0.6991], ["N", 0.4218, 0.4606, 0.8531], ["O", 0.4153, 0.9404, 0.9026], ["O", 0.4959, 0.2898, 0.9021], ["O", 0.2982, 0.5032, 0.9053], ["O", 0.977, 0.5513, 0.7618], ["La", 0.8266, 0.3503, 0.6693], ["Ta", 0.2904, 0.846, 0.87], ["Ta", 0.9938, 0.1461, 0.6537], ["O", 0.42, 0.7486, 0.8631], ["O", 0.1645, 0.7521, 0.8386], ["Ta", 0.4973, 0.3401, 0.6595], ["O", 0.7016, 0.3101, 0.8632], ["O", 0.1034, 0.5391, 0.6894], ["O", 0.1542, 0.2933, 0.6366], ["O", 0.9391, 0.7257, 0.8015], ["O", 0.6656, 0.8431, 0.9623], ["O", 0.7294, 0.7221, 0.848], ["La", 0.7501, 0.5113, 0.7887], ["O", 0.4702, 0.0931, 0.7445], ["O", 0.3072, 0.3086, 0.7515], ["La", 0.7014, 0.232, 0.923], ["O", 0.1534, 0.8378, 0.9592], ["Ta", 0.9534, 0.3698, 0.7749], ["La", 0.9954, 0.7083, 0.9209], ["O", 0.8481, 0.1579, 0.6355], ["La", 0.6483, 0.5205, 0.8741], ["La", 0.0368, 0.2045, 0.8394], ["Ta", 0.6376, 0.2237, 0.7299], ["La", 0.6797, 0.8839, 0.8661], ["La", 0.9709, 0.4809, 0.8623], ["O", 0.9321, 0.0115, 0.8686], ["O", 0.4859, 0.9916, 0.9587], ["La", 0.4812, 0.664, 0.6653], ["O", 0.1341, 0.4292, 0.7591], ["N", 0.2976, 0.683, 0.6384], ["La", 0.3435, 0.4769, 0.79], ["O", 0.7089, 0.0044, 0.9072], ["O", 0.1819, 0.817, 0.6796], ["O", 0.0525, 0.7461, 0.6296], ["O", 0.175, 0.4708, 0.8402], ["O", 0.9967, 0.9983, 0.6307], ["N", 0.1363, 0.9236, 0.7663], ["O", 0.7029, 0.0693, 0.8313], ["La", 0.3901, 0.3813, 0.9328], ["O", 0.1747, 0.9172, 0.8842], ["O", 0.2924, 0.6447, 0.9604], ["Ta", 0.1307, 0.6521, 0.6562], ["La", 0.0979, 0.4542, 0.9317], ["O", 0.893, 0.8592, 0.9289], ["La", 0.7611, 0.9705, 0.7095], ["Ta", 0.948, 0.8672, 0.7722], ["O", 0.1784, 0.6703, 0.8941], ["La", 0.8679, 0.7796, 0.6586], ["O", 0.9491, 0.9926, 0.6816], ["O", 0.6771, 0.3999, 0.7447], ["O", 0.4085, 0.4209, 0.6844], ["Ta", 0.604, 0.167, 0.8364], ["O", 0.3952, 0.5869, 0.7273], ["O", 0.1678, 0.326, 0.9594], ["La", 0.0298, 0.6909, 0.7198], ["O", 0.6782, 0.8029, 0.6359], ["O", 0.8655, 0.211, 0.9563], ["N", 0.6124, 0.6582, 0.9099], ["O", 0.5693, 0.2515, 0.8054], ["La", 0.9564, 0.0951, 0.9172], ["O", 0.2304, 0.1951, 0.8208], ["O", 0.9097, 0.9501, 0.806], ["La", 0.4699, 0.8063, 0.9302], ["O", 0.9045, 0.4261, 0.8111], ["O", 0.6622, 0.3565, 0.6361], ["O", 0.4801, 0.8332, 0.6995]]}, "definitions": "The barrier for holes is the channel's valence edge less the insulator's, and that for electrons is the insulator's conduction edge less the channel's. By our own rule, the glass's valence edge passes over one filled level for every 20 anions, which in oxides usually puts it 0.2 to 0.7 eV under the highest, and with nitrogen can put it further. Its conduction edge passes over up to as many empty levels that are spread over fewer than ten atoms.", "run_times": ["r²SCAN and HSE06 on the channel's crystal (4 atoms): 11 s on 16 vCPUs (Intel Xeon).", "melt, quench and vibrations of the glass with PET-MAD, 6 runs (92 atoms): 1,870 to 2,048 s each on 4 vCPUs (AMD EPYC).", "r²SCAN relaxation of the glass in the DFT code, 6 runs (92 atoms): 279 to 1,117 s each on 16 vCPUs (AMD EPYC, Intel Xeon).", "levels of the glass in the DFT code, once with HSE06 and twice with dielectric-dependent PBE0, 6 runs (92 atoms): 365 to 892 s each on 16 vCPUs (Intel Xeon).", "melt and quench of the insulator on the channel with PET-MAD, 10 runs (277 atoms): 1,135 to 2,462 s each on 16 vCPUs (AMD EPYC).", "r²SCAN relaxation of the stack in the DFT code, 10 runs (367 atoms): 418 to 1,374 s each on 16 vCPUs (AMD EPYC, Intel Xeon)."]}